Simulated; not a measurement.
{"formula": "TlSr2IO6", "space_group": "R3", "property": "orbital make-up of the electronic states", "method": {"name": "r²SCAN, with Löwdin's projections of the states", "program": "our DFT code", "known_error": "In our tests on 61 crystals, our DFT code and VASP agreed within 0.05 eV on a centre and 1 point on a share nine times in ten, but another choice of orbitals often changes a share by 10 to 60% of itself, and typically moves a centre by 0.1 eV, or by 0.3 for an early metal's d and 0.7 for a metal's p."}, "notes": ["Our DFT code projects the states on free atoms' orbitals, made orthogonal by Löwdin's method, and our own script averages over energy, so counts and shares are approximate.", "A shell's centre is the mean energy of the middle 80% of its filled states, over all its element's atoms, and its marks are the means around their 10% and 90% points. Its count includes its share of the bonds, so a formally empty shell has one too.", "What a shell has below the lowest energy that is counted, as in the 2s bands of N, O and F, is left out, so its count can be short.", "Energies are from the valence-band top, and states are counted down to −12 eV, or −17 for Tl 6s. A shell may have gaps between its marks, so its centre is a mean and needn't be a level. Weight in a distant band can pull a mark far out, and the centre too.", "The shares of the highest filled and the lowest empty state are means over any states that are degenerate with them. Those within 0.3 eV can differ, since a flatter band nearby can outweigh that state.", "The rest of the states lies in shells that aren't named, such as most elements' outer s, or in no orbital, as between the atoms. Most metals' empty p shells aren't projected on, so their neighbours' counts and shares take in part of that weight.", "The empty d shell of Sr is projected on for the shares, and not for the counts.", "The d shell of Sr is wide enough to take in part of the neighbours' states, so its weight in the filled states can be too high.", "These states are calculated without spin–orbit coupling, which would split I 5p and Tl 6p.", "The remaining notes are on the crystal's structure and ground state.", "The gap in r²SCAN is typically 20 to 30% too narrow, by our tests."], "values": {"filled_shells": {"Tl 6s": {"electrons_per_atom": 1.8, "centre_eV": -3.15, "lower_mark_eV": -6.0, "upper_mark_eV": -0.1}, "Tl 6p": {"electrons_per_atom": 0.7, "centre_eV": -2.59, "lower_mark_eV": -5.9, "upper_mark_eV": -0.8}, "I 5p": {"electrons_per_atom": 1.4, "centre_eV": -6.05, "lower_mark_eV": -6.3, "upper_mark_eV": -5.2}, "O 2p": {"electrons_per_atom": 5.1, "centre_eV": -2.28, "lower_mark_eV": -5.6, "upper_mark_eV": -0.7}}, "shares_within_0.3_eV_of_the_valence_band_top_percent": {"O 2p": 71, "Tl 6s": 20, "Sr 4d": 2, "Tl 6p": 2, "I 5p": 1, "the rest": 4}, "shares_within_0.3_eV_of_the_conduction_band_bottom_percent": {"O 2p": 41, "Tl 6p": 17, "Sr 4d": 9, "Tl 6s": 1, "the rest": 32}, "shares_of_the_highest_filled_state_percent": {"O 2p": 68, "Tl 6s": 26, "Tl 6p": 2, "Sr 4d": 2, "the rest": 3}, "shares_of_the_lowest_empty_state_percent": {"O 2p": 40, "Tl 6p": 20, "Sr 4d": 9, "the rest": 31}}, "structure": {"cell": {"a": 6.052, "c": 16.185}, "sites": [["Tl", "3a", 0, 0, 0], ["Sr", "3a", 0, 0, 0.2184], ["Sr", "3a", 0, 0, 0.7397], ["I", "3a", 0, 0, 0.5336], ["O", "9b", 0.0746, 0.4026, 0.1377], ["O", "9b", 0.0874, 0.6731, 0.2732]], "relaxed_in": "r²SCAN", "starting_structure": "a calculated one from the Alexandria database"}, "ground_state": {"method": "r²SCAN", "program": "our DFT code", "energy_above_hull_meV_per_atom": 96, "magnetic_order": "none"}, "run_times": {"this_property": ["Our DFT code, r²SCAN single point with density of states, 2 runs (10 atoms, 5×5×5 k-mesh, 11×11×11 k-mesh for the density of states): 26 to 33 s each on 16 vCPUs (Intel Xeon).", "Of these, the runs added for the analysis of the shells (methods run: r²SCAN) used 8.8 vCPU-minutes.", "Of these, the runs added for the analysis of the band edges (methods run: r²SCAN) used 6.9 vCPU-minutes.", "A calculation may also rest on runs that weren't added for it."]}}